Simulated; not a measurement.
{"formula": "C8H6O5Pb", "space_group": "P2_1/c", "property": "band gap under pressure", "method": {"name": "r²SCAN+rVV10, from cells of slightly less and more volume with the shape and atoms relaxed, at 0 K", "program": "dft", "known_error": "In our tests of r²SCAN on nine mostly stiff crystals without moments, the gap's dE/d ln V was on average 1.0 eV from the measured one and its dE/dP 7 meV per GPa, though a soft crystal's error per GPa can be many times that."}, "notes": ["The slopes leave out spin–orbit coupling, which can change them.", "The remaining notes are on the crystal's structure and ground state.", "The gap in r²SCAN+rVV10 is typically 20 to 30% too narrow, by our tests."], "structure": {"cell": {"a": 10.627, "b": 7.429, "c": 10.901, "beta": 109.09}, "sites": [["Pb", "4e", 0.0348, 0.0289, 0.2021], ["H", "4e", 0.0804, 0.0948, 0.589], ["H", "4e", 0.0741, 0.6362, 0.9808], ["H", "4e", 0.323, -0.0015, 0.2163], ["H", "4e", 0.3422, 0.72, 0.95], ["H", "4e", 0.4179, 0.2254, 0.4138], ["H", "4e", 0.4388, 0.5041, 0.1478], ["C", "4e", 0.2158, 0.1141, 0.9706], ["C", "4e", 0.2338, 0.6326, 0.2068], ["C", "4e", 0.3559, 0.1377, 0.057], ["C", "4e", 0.3766, 0.642, 0.29], ["C", "4e", 0.3959, 0.063, 0.181], ["C", "4e", 0.4164, 0.7211, 0.4133], ["C", "4e", 0.4501, 0.2193, 0.011], ["C", "4e", 0.4715, 0.5653, 0.2431], ["O", "4e", 0.0032, 0.1598, 0.5983], ["O", "4e", 0.1407, 0.0097, 0.0091], ["O", "4e", 0.1469, 0.7005, 0.2506], ["O", "4e", 0.1758, 0.1863, 0.8602], ["O", "4e", 0.2065, 0.5567, 0.0978]], "relaxed_in": "r²SCAN+rVV10", "starting_structure": "a measured one from the Crystallography Open Database"}, "values": {"gap_slope_with_pressure_meV_per_GPa": -93.2, "gap_slope_with_log_volume_eV": 2.29, "least_direct_gap_slope_with_log_volume_eV": 2.02, "hydrostatic_bulk_modulus_GPa": 24.5}, "ground_state": {"method": "r²SCAN+rVV10", "program": "dft", "energy_above_hull_meV_per_atom": 134, "band_gap_eV": 3.39, "band_gap_with_spin_orbit_eV": 3.36, "magnetic_order": "none"}, "notes_on_the_results": {"notes": ["With 2% less and more volume (steps of 0.02 in ln V), and the shape and atoms relaxed, the pressure changes by +0.52 and −0.46 GPa, which is a bulk modulus of 24.5 GPa. Each 1% of volume changes a by 0.23%, b by 0.25% and c by 0.67%, and the angles too.", "The r²SCAN+rVV10 gap changes by −47 meV when squeezed and by +45 meV when stretched, so dE/d ln V is 2.29 eV and dE/dP is −93.2 meV per GPa.", "The least direct gap changes by −42 meV when squeezed and by +39 meV when stretched, so its dE/d ln V is 2.02 eV and its dE/dP is −82.3 meV per GPa."]}, "run_times": {"this_property": ["r²SCAN+rVV10 relaxation in a fixed cell, 7 runs (80 atoms, 48 k-points): from 22 s (1 step) to 3.0 min (7 steps) on 16 vCPUs, summing to 12 min.", "r²SCAN+rVV10 single point with band energies, 3 runs (80 atoms, 18 k-points, bands at 33 k-points): 29 to 35 s each on 16 vCPUs (Intel Xeon), summing to 93 s.", "Together these used 3.5 vCPU-hours."]}}